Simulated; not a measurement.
{"formula": "C12H38CuO14S8", "space_group": "P-1", "property": "Bader charges", "method": {"name": "r²SCAN+rVV10, with Bader's analysis of the density", "program": "our DFT code", "known_error": "In our tests on over 100 crystals, our DFT code's and VASP's mean charges of an element differed by 0.01 e in the median, and by about 0.3 e at most, in perchlorates, where our DFT code's match a calculation with all the electrons."}, "notes": ["Sites are numbered by element in the order of the structure's list, and are given only where an element's atoms differ by 0.05 e or more.", "A Bader charge is not an oxidation state: in a salt it's usually smaller, and in an alloy it also counts how the atoms share the space.", "Our own script averages the atoms' charges, and gives any maximum of the density on a bond between two like atoms of a non-metal or metalloid to those atoms.", "The remaining notes are on the crystal's structure and ground state.", "r²SCAN binds monovalent Cu in oxides too weakly against divalent Cu and the metal, by about 0.1 eV for each Cu atom in our test against measurement. So it makes Cu₂O unstable against CuO and Cu, though the real one is stable.", "Without a U, the gap in r²SCAN+rVV10 of a compound with moments on an open d shell can be several times too narrow.", "r²SCAN+rVV10 can choose the wrong magnetic order, or give one to a crystal that really has none."], "caution": "The crystal's structure or ground state is in some doubt; see the notes after the results.", "structure": {"cell": {"a": 8.022, "b": 9.366, "c": 9.328, "alpha": 97.19, "beta": 90.19, "gamma": 90.52}, "sites": [["Cu", "1a", 0, 0, 0], ["H", "2i", 0.0414, 0.7114, 0.5911], ["H", "2i", 0.0189, 0.3506, 0.2418], ["H", "2i", 0.0668, 0.782, 0.2991], ["H", "2i", 0.0605, 0.3611, 0.648], ["H", "2i", 0.0932, 0.6033, 0.2123], ["H", "2i", 0.0972, 0.0784, 0.5077], ["H", "2i", 0.1198, 0.5372, 0.9376], ["H", "2i", 0.1573, 0.379, 0.3932], ["H", "2i", 0.2952, 0.4933, 0.8208], ["H", "2i", 0.2673, 0.9768, 0.4207], ["H", "2i", 0.2989, 0.16, 0.4999], ["H", "2i", 0.301, 0.9892, 0.6946], ["H", "2i", 0.3057, 0.4663, 1.0068], ["H", "2i", 0.3458, 0.533, 0.5364], ["H", "2i", 0.4299, 0.7241, 0.0521], ["H", "2i", 0.4418, 0.8434, 0.6556], ["H", "2i", 0.4969, 0.9953, 0.7871], ["H", "2i", 0.4339, 0.148, 0.0189], ["H", "2i", 0.4777, 0.3194, 0.1229], ["C", "2i", -0.0035, 0.3195, 0.7372], ["C", "2i", 0.0624, 0.3079, 0.3383], ["C", "2i", 0.2105, 0.0825, 0.4441], ["C", "2i", 0.2245, 0.4647, 0.9128], ["C", "2i", 0.3968, 0.9258, 0.7391], ["C", "2i", 0.4733, 0.7667, 0.955], ["O", "2i", 0.018, 0.0403, 0.2153], ["O", "2i", 0.0534, 0.2482, 0.9978], ["O", "2i", 0.2395, 0.9604, 0.9879], ["O", "2i", 0.3189, 0.6266, 0.4985], ["O", "2i", 0.3911, 0.3813, 0.5823], ["O", "2i", 0.3893, 0.528, 0.2501], ["O", "2i", 0.4125, 0.7862, 0.3332], ["S", "2i", 0.1505, 0.2836, 0.8672], ["S", "2i", 0.1608, 0.142, 0.275], ["S", "2i", 0.2958, 0.8371, 0.8739], ["S", "2i", 0.4378, 0.6407, 0.3645]], "relaxed_in": "r²SCAN+rVV10", "starting_structure": "a measured one from the Crystallography Open Database"}, "values": {"mean_charges_e": {"Cu": 1.28, "H": 0.12, "C": -0.22, "O": -1.36, "S": 1.95}, "charges_of_unlike_sites_e": {"H1": 0.09, "H2": 0.1, "H3": 0.08, "H4": 0.07, "H5": 0.09, "H6": 0.06, "H7": 0.08, "H8": 0.1, "H9": 0.09, "H10": 0.13, "H11": 0.13, "H12": 0.09, "H13": 0.1, "H14": 0.65, "H15": 0.1, "H16": 0.09, "H17": 0.1, "H18": 0.11, "H19": 0.11, "O1": -1.29, "O2": -1.34, "O3": -1.28, "O4": -1.33, "O5": -1.42, "O6": -1.42, "O7": -1.42, "S1": 1.29, "S2": 1.25, "S3": 1.24, "S4": 4.01}, "mean_basin_volumes_Å3": {"Cu": 9.2, "H": 5.7, "C": 10.8, "O": 16.7, "S": 12.8}}, "ground_state": {"method": "r²SCAN+rVV10", "program": "our DFT code", "energy_above_hull_meV_per_atom": 185, "magnetic_order": "ferromagnetic", "kind_of_order_is_decided_in_this_method": false}, "notes_on_the_results": {"notes": ["The remaining notes are on the crystal's structure and ground state.", "Its volume ends 6% smaller than in the measured structure from which it began. The calculation leaves out thermal and zero-point expansion.", "The magnetic order is undecided, since the lowest states are too close to rank with confidence. The spins lie 8.0 Å or more apart and hardly couple, so they would be paramagnetic at all but the lowest temperatures."]}, "run_times": {"this_property": ["Our DFT code, r²SCAN+rVV10 single point with Bader charges (73 atoms, 64 k-points, spin-polarised): 3.6 min on 16 vCPUs (Intel Xeon)."]}}